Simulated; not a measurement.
{"formula": "La3Pd4Sn4", "space_group": "Immm", "property": "Mössbauer parameters", "of": {"nucleus": "119Sn"}, "method": {"name": "r²SCAN", "program": "dft", "known_error": "In our tests its isomer shifts missed 27 measured ones by 0.12 mm/s on average, and its splittings were typically a quarter off, and too large for tin(II)."}, "notes": ["The parameters are for atoms at rest. Velocities are for the γ ray of 23.87 keV. The splitting has the sign of eQVzz, for the excited level's tabulated quadrupole moment Q of −132 mb (Stone, IAEA, INDC(NDS)-0833, 2021).", "The isomer shift is against CaSnO₃ or SnO₂, from the density at the nucleus by a straight line that is fitted to the measured shifts of 27 sites. How well it ranks similar crystals hasn't been tested.", "Spin–orbit coupling is left out, which can move the gradients at and beside Sn. In our tests it moved some heavy elements' by next to nothing, and Bi's in Bi₂Se₃ by over half."], "structure": {"cell": {"a": 4.422, "b": 7.494, "c": 15.528}, "sites": [["La", "2a", 0, 0, 0], ["La", "4j", 0.5, 0, 0.3797], ["Pd", "4h", 0, 0.196, 0.5], ["Pd", "4i", 0, 0, 0.2183], ["Sn", "8l", 0, 0.3016, 0.3312]], "relaxed_in": "r²SCAN", "starting_structure": "a calculated one from the Alexandria database"}, "values": {"sites": {"Sn": {"isomer_shift_mm_per_s": 1.87, "quadrupole_splitting_mm_per_s": -0.66, "Vzz_1e21_V_per_m2": 7.79, "asymmetry": 0.37, "Vzz_axis": "at 50° to its shortest bond (to Pd)"}}}, "ground_state": {"method": "r²SCAN", "program": "dft", "energy_above_hull_meV_per_atom": 84, "magnetic_order": "none"}, "notes_on_the_results": {"notes": ["By Löwdin's projections, Sn's valence shell holds 1.37 s and 2.80 p electrons, of which the p orbital along the axis of Vzz holds 0.89 electrons, and the two across it 0.96 each on average. These counts move charge from anions to cations, so they compare only between sites with like neighbours, and to about 0.03 electron. In our tests an imbalance of under 0.2 electron followed the gradient poorly. In a few test crystals an s electron was worth about +3.6 mm/s of shift, and a p electron −0.4.", "The remaining notes are on the crystal's structure and ground state.", "Another structure of this formula, one built by analogy with a form of La₃Pd₄Ge₄, in space group Immm too but with its atoms arranged differently, lies 49 meV per atom below the crystal."]}, "run_times": {"this_property": ["r²SCAN single point with electric field gradients, 2 runs (11 atoms): 13 s (432 k-points) and 36 s (800 k-points) on 16 vCPUs (Intel Xeon).", "r²SCAN single point (11 atoms, 432 k-points): 25 s on 16 vCPUs (Intel Xeon).", "Together these used 20 vCPU-minutes."]}}